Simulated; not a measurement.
{"material": "Sc(0001) on B-ended HfB₂(0001) (aluminium diboride structure)", "family": "metal films on borides", "design": {"metal": "Sc(0001)", "substrate": "HfB2(0001):B"}, "interface": "Sc(0001) on B-ended HfB₂(0001) (aluminium diboride structure)", "metal_structure": "hcp", "model": "A clean film on a clean face, at 0 K. It is strained to a common cell with at least six of its atoms to a layer, and never to a smaller one or a multiple of that, even where the two lattices match, so it usually meets the face at many different sites. The work of adhesion is the work to part them, or twice the metal's surface energy if that is less. The contact angle follows from it by the Young–Dupré equation.", "method": "r²SCAN+rVV10 with PAW at 450 eV, in the DFT code. The learned potential PET-MAD searched for the face's reconstruction and the film's placing, and DFT relaxed the lowest that it found, with the ceramic's lower half held and the film's outer layers rigid. There is no dipole correction. Each material's crystal and surface energy, and an insulator's band edges, were calculated once beforehand, and aren't among this design's timed runs.", "check_against_measurements": {"summary": "The work of adhesion was compared with published wetting, mostly read at second hand (Samsonov 1973, Passerone 2006 and 2007, and others). Nearly all is of liquid drops, whose works were divided by 0.78, the median ratio of the liquids' measured tensions to the calculated surface energies. On 18 pairs, changes were 1.21 J/m² off, against 1.36 for predicting none. All 18 were calculated to wet fully, though 13 were measured at over 90°, perhaps on oxidised faces. Each value is then twice the metal's surface energy, whatever the substrate. With one disputed pair, Cu on TiB₂, the method is no better than predicting no change. The height is unchecked. Those pairs are all on TiB₂, ZrB₂ and HfB₂, so the other borides are unchecked, as are films of Sb, Bi and compounds.", "properties": {"work of adhesion": {"bar": "missed, with an error in a change of 1.21 J/m² where at most 0.45 was allowed, and 55% of signs right where 80% were needed", "least_change_taken_as_resolved": "1.3 J/m²"}}}, "known_limit": "The work to part is the strained film's, while the metal's surface energy is the unstrained one. The contact angle, the cap on the work of adhesion and any interface energy therefore mix the two, and may be biased where the strain changes the film's area by over 5%, as it does in this cell. The size of that bias wasn't calculated.", "caution": "Some of these results are doubtful; see the notes after them.", "work_of_adhesion_J_per_m2": 3.0, "work_to_part_J_per_m2": 7.52, "work_to_part_before_sides_relax_J_per_m2": 7.94, "work_to_part_by_PET_MAD_J_per_m2": 6.68, "given_back_as_sides_relax_J_per_m2": {"film": 0.22, "ceramic": 0.2}, "contact_angle_degrees": 0, "metal_surface_energy_J_per_m2": 1.5, "ceramic_surface_energy_mean_of_both_faces_J_per_m2": 4.41, "first_layer_above_highest_ceramic_atom_angstrom": 1.7, "first_layer_to_nearest_ceramic_atom": {"Sc–Hf": {"least_angstrom": 3.44, "mean_angstrom": 3.46, "film_atoms": 7, "film_atoms_near_the_least": 7, "near_means_within_angstrom": 0.35}, "Sc–B": {"least_angstrom": 2.47, "mean_angstrom": 2.48, "film_atoms": 7, "film_atoms_near_the_least": 7, "near_means_within_angstrom": 0.35}}, "in_the_top_angstrom_of_a_cell_of_the_bare_face": "2 B", "area_angstrom2": 59.5, "film_principal_strains": [-0.0562, -0.0562], "angle_as_laid_between_film_shortest_in_plane_bond_and_face_shortest_repeat_degrees": 21.8, "k_mesh": [4, 4, 1], "structure_relaxed_by_PET_MAD": {"cell_angstrom": [[-7.831, 2.713, 0.0], [1.566, -8.138, 0.0], [0.0, 0.0, 29.549]], "elements": ["Hf", "Hf", "Hf", "Hf", "Hf", "Hf", "Hf", "B", "B", "B", "B", "B", "B", "B", "B", "B", "B", "B", "B", "B", "B", "Hf", "Hf", "Hf", "Hf", "Hf", "Hf", "Hf", "B", "B", "B", "B", "B", "B", "B", "B", "B", "B", "B", "B", "B", "B", "Hf", "Hf", "Hf", "Hf", "Hf", "Hf", "Hf", "B", "B", "B", "B", "B", "B", "B", "B", "B", "B", "B", "B", "B", "B", "Sc", "Sc", "Sc", "Sc", "Sc", "Sc", "Sc", "Sc", "Sc", "Sc", "Sc", "Sc", "Sc", "Sc", "Sc", "Sc", "Sc", "Sc", "Sc", "Sc", "Sc", "Sc", "Sc", "Sc", "Sc", "Sc", "Sc", "Sc"], "positions_angstrom": [[-3.132, -5.425, 5.5], [-4.698, -2.713, 5.5], [-6.264, 0.0, 5.5], [0.0, -5.425, 5.5], [-1.566, -2.713, 5.5], [-3.132, 0.0, 5.5], [-6.264, -5.425, 5.5], [-3.132, -3.617, 7.176], [-4.698, -0.904, 7.176], [-6.264, 1.808, 7.176], [0.001, -3.617, 7.176], [-1.566, -0.904, 7.176], [-1.566, -6.33, 7.176], [-6.264, -3.617, 7.176], [-1.567, -4.521, 7.176], [-3.133, -1.808, 7.176], [-4.699, 0.905, 7.176], [-6.265, -1.808, 7.176], [-0.0, -1.808, 7.176], [-0.0, -7.233, 7.176], [-4.699, -4.521, 7.176], [-3.132, -5.425, 8.914], [-4.698, -2.713, 8.914], [-6.265, 0.0, 8.914], [-0.0, -5.425, 8.914], [-1.566, -2.713, 8.914], [-3.132, 0.0, 8.914], [0.0, 0.0, 8.914], [-3.132, -3.618, 10.657], [-4.698, -0.905, 10.658], [-6.264, 1.808, 10.658], [0.001, -3.618, 10.658], [-1.565, -0.905, 10.658], [-1.565, -6.331, 10.658], [-6.264, -3.618, 10.658], [-1.565, -4.521, 10.657], [-3.131, -1.809, 10.657], [-4.697, 0.904, 10.658], [-6.264, -1.809, 10.658], [0.001, -1.808, 10.658], [0.001, -7.234, 10.657], [-4.697, -4.521, 10.657], [-3.13, -5.424, 12.395], [-4.698, -2.712, 12.394], [-6.264, 0.001, 12.393], [-0.0, -5.424, 12.395], [-1.565, -2.711, 12.395], [-3.131, -0.0, 12.394], [0.002, 0.002, 12.394], [-3.131, -3.616, 14.131], [-4.699, -0.906, 14.136], [-6.261, 1.81, 14.136], [0.0, -3.614, 14.136], [-1.561, -0.902, 14.138], [-1.565, -6.333, 14.137], [-6.268, -3.615, 14.137], [-1.565, -4.516, 14.137], [-3.132, -1.809, 14.136], [-4.695, 0.902, 14.135], [-6.267, -1.807, 14.135], [0.004, -1.804, 14.135], [0.002, -7.233, 14.13], [-4.695, -4.522, 14.137], [-9.401, 0.019, 15.851], [-7.852, -2.713, 15.854], [-4.706, -2.725, 15.85], [-9.379, -5.442, 15.855], [-6.252, -5.402, 15.858], [-10.943, -2.71, 15.853], [-4.694, -8.137, 15.837], [-9.189, -1.206, 18.758], [-9.647, -4.22, 18.75], [-6.681, -3.121, 18.747], [-11.626, 0.796, 18.762], [-7.219, -6.233, 18.747], [-4.305, -5.03, 18.759], [-6.288, -0.002, 18.84], [-8.08, 0.248, 21.457], [-8.528, -2.852, 21.457], [-5.619, -1.689, 21.457], [-8.975, -5.952, 21.457], [-6.067, -4.79, 21.457], [-10.989, -0.914, 21.457], [-3.606, -6.727, 21.457], [-9.199, -1.173, 24.049], [-9.646, -4.273, 24.049], [-6.738, -3.11, 24.049], [-11.66, 0.765, 24.049], [-7.185, -6.211, 24.049], [-4.277, -5.048, 24.049], [-6.29, -0.01, 24.049]]}, "structure_relaxed_by_DFT": {"cell_angstrom": [[-7.831, 2.713, 0.0], [1.566, -8.138, 0.0], [0.0, 0.0, 29.549]], "elements": ["Hf", "Hf", "Hf", "Hf", "Hf", "Hf", "Hf", "B", "B", "B", "B", "B", "B", "B", "B", "B", "B", "B", "B", "B", "B", "Hf", "Hf", "Hf", "Hf", "Hf", "Hf", "Hf", "B", "B", "B", "B", "B", "B", "B", "B", "B", "B", "B", "B", "B", "B", "Hf", "Hf", "Hf", "Hf", "Hf", "Hf", "Hf", "B", "B", "B", "B", "B", "B", "B", "B", "B", "B", "B", "B", "B", "B", "Sc", "Sc", "Sc", "Sc", "Sc", "Sc", "Sc", "Sc", "Sc", "Sc", "Sc", "Sc", "Sc", "Sc", "Sc", "Sc", "Sc", "Sc", "Sc", "Sc", "Sc", "Sc", "Sc", "Sc", "Sc", "Sc", "Sc", "Sc"], "positions_angstrom": [[-3.132, -5.425, 5.5], [-4.698, -2.713, 5.5], [-6.264, 0.0, 5.5], [0.0, -5.425, 5.5], [-1.566, -2.713, 5.5], [-3.132, 0.0, 5.5], [-6.264, -5.425, 5.5], [-3.132, -3.617, 7.176], [-4.698, -0.904, 7.176], [-6.264, 1.808, 7.176], [0.001, -3.617, 7.176], [-1.566, -0.904, 7.176], [-1.566, -6.33, 7.176], [-6.264, -3.617, 7.176], [-1.567, -4.521, 7.176], [-3.133, -1.808, 7.176], [-4.699, 0.905, 7.176], [-6.265, -1.808, 7.176], [-0.0, -1.808, 7.176], [-0.0, -7.233, 7.176], [-4.699, -4.521, 7.176], [-3.132, -5.425, 8.914], [-4.698, -2.713, 8.914], [-6.265, 0.0, 8.914], [0.0, -5.425, 8.914], [-1.566, -2.713, 8.914], [-3.132, 0.0, 8.914], [0.0, 0.0, 8.914], [-3.133, -3.617, 10.652], [-4.699, -0.904, 10.652], [-6.265, 1.809, 10.652], [-0.0, -3.617, 10.652], [-1.566, -0.904, 10.652], [-1.566, -6.33, 10.652], [-6.265, -3.617, 10.652], [-1.566, -4.521, 10.652], [-3.132, -1.809, 10.652], [-4.698, 0.904, 10.652], [-6.265, -1.809, 10.652], [-0.0, -1.808, 10.652], [-0.0, -7.234, 10.652], [-4.698, -4.521, 10.652], [-3.132, -5.425, 12.388], [-4.698, -2.714, 12.388], [-6.265, -0.0, 12.383], [0.0, -5.427, 12.388], [-1.567, -2.713, 12.388], [-3.132, 0.0, 12.388], [-0.001, 0.0, 12.388], [-3.133, -3.618, 14.137], [-4.701, -0.908, 14.138], [-6.261, 1.807, 14.139], [-0.001, -3.614, 14.138], [-1.565, -0.903, 14.14], [-1.565, -6.332, 14.14], [-6.267, -3.617, 14.14], [-1.567, -4.519, 14.14], [-3.135, -1.81, 14.14], [-4.698, 0.901, 14.139], [-6.268, -1.808, 14.139], [0.002, -1.806, 14.139], [-0.0, -7.234, 14.138], [-4.696, -4.522, 14.14], [-9.406, 0.016, 15.847], [-7.848, -2.712, 15.85], [-4.709, -2.729, 15.847], [-9.39, -5.442, 15.849], [-6.256, -5.412, 15.85], [-10.946, -2.715, 15.847], [-4.698, -8.138, 15.823], [-9.186, -1.226, 18.73], [-9.651, -4.204, 18.746], [-6.671, -3.133, 18.749], [-11.612, 0.809, 18.732], [-7.235, -6.244, 18.747], [-4.326, -5.026, 18.729], [-6.291, -0.006, 18.812], [-8.078, 0.25, 21.423], [-8.526, -2.85, 21.423], [-5.617, -1.687, 21.423], [-8.974, -5.95, 21.423], [-6.065, -4.788, 21.423], [-10.987, -0.912, 21.423], [-3.604, -6.725, 21.423], [-9.197, -1.171, 24.016], [-9.645, -4.271, 24.016], [-6.736, -3.108, 24.016], [-11.658, 0.767, 24.016], [-7.184, -6.209, 24.016], [-4.275, -5.046, 24.016], [-6.289, -0.008, 24.016]]}, "work_of_adhesion_is_capped": "The calculated work to part is larger than the metal's own work of cohesion, so the work of adhesion is the latter. The work to part is the interface's, and a margin of under about 0.1 J/m² doesn't settle which would break first.", "notes_on_the_results": {"warnings": ["The first layer's atoms have moved sideways against one another by 1.1 Å in rms, so that layer has turned or rearranged under the rest of the film, and the results are for that structure. In PET-MAD this placing takes 6.68 J/m² to part, against a median of 6.68 for all 16.", "Relaxed from where they part, the two sides would give 7.68 J/m². The work to part is less, since a side lies lower when it's relaxed as it was first made."]}, "run_times": ["search of a film's placings with PET-MAD (91 atoms): 69 s on 16 vCPUs (AMD EPYC).", "r²SCAN+rVV10 relaxation of a slab, 5 runs (28 to 91 atoms): 15 to 253 s each on 16 vCPUs (AMD EPYC)."]}